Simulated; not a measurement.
{"formula": "CaZn2(AsO4)2", "space_group": "P-1", "property": "refractive index and optical absorption", "method": {"name": "r²SCAN by independent particles, moved to HSE06's gap, without excitons, local fields, phonons or spin–orbit coupling", "program": "dft", "known_error": "In our tests on 54 crystals with direct gaps over 1.2 eV, it missed the refractive index measured below the gap by 3% on average, while Abbe numbers were about a quarter too high, and absorption near the edge was often only half the measured."}, "notes": ["The remaining notes are on the crystal's structure and ground state.", "The gap in r²SCAN is typically 20 to 30% too narrow, by our tests."], "values": {"refractive_index_at_long_wavelengths": 1.72, "electronic_permittivity": 2.96, "refractive_index_at_589_nm": 1.74, "refractive_index_at_589_nm_by_polarisation": {"at 47° from b": 1.71, "at 22° from c": 1.75, "at 35° from a": 1.76}, "birefringence_at_long_wavelengths": 0.048, "birefringence_at_589_nm": 0.049, "abbe_number": 48, "onset_of_direct_absorption_at_1_per_μm_eV": 5.29, "onset_above_band_gap_eV": 0.35, "onset_of_direct_absorption_at_10_per_μm_eV": 5.95, "direct_absorption_at_589_nm_per_μm": 0, "efficiency_of_an_ideal_solar_cell_0.5_μm_thick_by_direct_absorption_percent": 0.0}, "structure": {"cell": {"a": 5.171, "b": 8.49, "c": 9.09, "alpha": 112.83, "beta": 101.92, "gamma": 95.42}, "sites": [["Ca", "2i", 0.2285, 0.2291, 0.0621], ["Zn", "2i", 0.1677, 0.4208, 0.7212], ["Zn", "2i", 0.3669, 0.1111, 0.4214], ["As", "2i", 0.1173, 0.7789, 0.6889], ["As", "2i", 0.313, 0.7061, 0.1679], ["O", "2i", 0.021, 0.4007, 0.2965], ["O", "2i", 0.0315, 0.9468, 0.8313], ["O", "2i", 0.0263, 0.3357, 0.8661], ["O", "2i", 0.0678, 0.2237, 0.4934], ["O", "2i", 0.3809, 0.7667, 0.025], ["O", "2i", 0.4353, 0.8747, 0.359], ["O", "2i", 0.4463, 0.5388, 0.1886], ["O", "2i", 0.4471, 0.7851, 0.697]], "relaxed_in": "r²SCAN", "starting_structure": "a guess, made by putting other elements into another crystal's structure, and relaxing or resizing it with learned potentials"}, "ground_state": {"method": "r²SCAN", "program": "dft", "energy_above_hull_meV_per_atom": 0, "magnetic_order": "none"}, "notes_on_the_results": {"notes": ["Every transition is moved up by 1.28 eV, which makes the least direct gap 4.99 eV, as in HSE06. The band gap in HSE06 is 4.94 eV, and without phonons nothing is absorbed between the two.", "The transition across r²SCAN's least direct gap, at Γ, is forbidden or nearly so: its Kane energy 2|p|²/m is under 0.01 eV. The first transition at that point whose mean Kane energy is 1 eV or more lies 0.26 eV higher.", "Direct absorption that is under 1 per μm, but can still matter in a thick piece, begins at the least direct gap of 4.99 eV.", "Some polarisation reaches 1 per μm at 5.25 eV, and at 5.44 eV all of them do, a spread of 0.20 eV. The first polarisation lies at 57° from b and the last at 43° from b, 86° apart.", "Up to 12 eV, the mean ε₂, smoothed, has a peak of 3.2 at 10.8 eV.", "The onsets share the error of HSE06's gap. In our tests on crystals other than halides to which it gave 4 to 6 eV, HSE06 missed 14 measured band gaps by 0.4 eV on average, nearly always too narrow, and 28 edges of absorption by as much, either way."]}, "run_times": {"this_property": ["HSE06 single point with band energies (26 atoms, 16 k-points, bands at 5 k-points): 40 s on 16 vCPUs (AMD EPYC).", "r²SCAN single point with independent-particle optics, 2 runs (26 atoms, 54 k-points): 20 s (1 k-point for the optics, 55 empty bands) and 5.5 min (87 empty bands) on 16 vCPUs (AMD EPYC).", "Together these used 1.7 vCPU-hours."]}}